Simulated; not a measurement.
{"formula": "RaHgF5", "space_group": "Immm", "property": "electric field gradients and quadrupole couplings", "method": {"name": "r²SCAN", "program": "dft", "known_error": "These runs use the DFT code's usual PAW data, as the ground state did."}, "notes": ["The gradients are for atoms at rest. Vzz is the tensor's principal value of largest size. A coupling is the size of eQVzz/h, for the isotope's tabulated quadrupole moment Q (Stone, IAEA, INDC(NDS)-0833, 2021). A site's number counts its element's sites in the structure's order.", "Spin–orbit coupling is left out, which can move the gradients at and beside Hg. In our tests it moved some heavy elements' by next to nothing, and Bi's in Bi₂Se₃ by over half.", "We haven't compared a gradient at Ra and Hg with measurement, so the known error doesn't cover it.", "The gradients are those of the magnetic state, whose order, uneven filling of the orbitals or slight distortion can give a site a gradient or an asymmetry that the structure's symmetry forbids. Where it makes a site's atoms differ, the largest is given. An NQR line leaves out the hyperfine field of that order, which would split it.", "The remaining notes are on the crystal's structure and ground state.", "Nearly all the compounds of Ra from which the hull is built are copies of like elements' compounds, so a missing competing phase is likelier than usual.", "Without a U, r²SCAN can turn an insulating oxide or halide with moments into a metal.", "r²SCAN can give a metal moments that are too large, or that the real one lacks, and can choose the wrong order."], "caution": "Some of these results are doubtful; see the notes after them.", "structure": {"cell": {"a": 4.642, "b": 7.082, "c": 9.373}, "sites": [["Ra", "2a", 0, 0, 0], ["Hg", "2c", 0.5, 0.5, 0], ["F", "2d", 0.5, 0, 0.5], ["F", "4h", 0, 0.3056, 0.5], ["F", "4i", 0, 0, 0.281]], "relaxed_in": "r²SCAN", "starting_structure": "a guess, made by putting other elements into another crystal's structure, with its cell estimated from like compounds, by learned potentials and a fit to DFT's volumes"}, "values": {"sites": {"Ra": {"Vzz_1e21_V_per_m2": -33.0, "asymmetry": 0.69}, "Hg": {"Vzz_1e21_V_per_m2": -3.9, "asymmetry": 0.93, "Vzz_axis": "along b (towards a neighbouring F)", "isotope": "201Hg", "quadrupole_coupling_size_MHz": 36.5, "highest_NQR_line_MHz": 20.7}, "F1": {"Vzz_1e21_V_per_m2": 15.0, "asymmetry": 0.22}, "F2": {"Vzz_1e21_V_per_m2": 12.0, "asymmetry": 0.17}, "F3": {"Vzz_1e21_V_per_m2": 19.1, "asymmetry": 0.01}}}, "ground_state": {"method": "r²SCAN", "program": "dft", "energy_above_hull_meV_per_atom": 70, "magnetic_order": "antiferromagnetic"}, "notes_on_the_results": {"notes": ["At Hg, a coarser mesh of k-points changes the gradient by 21%.", "At Ra, F1, F2 and F3, a coarser mesh of k-points may change the gradient by up to a quarter, or by 0.04 × 10²¹ V/m² where it is small.", "Where the asymmetry is near 1, Vzz's sign and axis say little."]}, "run_times": {"this_property": ["r²SCAN single point with electric field gradients (28 atoms, 160 k-points, spin-polarised): 93 s on 16 vCPUs (Intel Xeon).", "r²SCAN single point with electric field gradients on a coarser k-mesh as a check (28 atoms, 100 k-points, spin-polarised): 43 s on 16 vCPUs (Intel Xeon).", "Together these used 36 vCPU-minutes."]}}